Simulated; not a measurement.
{"material": "amorphous SiO₂/largely crystalline HfO₂ with an oxide layer of 50% Nb and 50% Tl", "family": "dipole layers between amorphous silica and largely crystalline hafnia", "design": {"dopant": "Nb", "codopant": "Tl", "share": 50}, "added_cations_1e14_per_cm2": {"Nb": 3.63, "Tl": 3.63}, "method": "Learned potentials made this structure. NEP89 quenched the two films, and PET-MAD relaxed them, and then, with every mass set to 25 u, melted the middle of the stack at 5000 K, held it at 3200 K for 4.5 ps, cooled it to 1400 K in 9 ps and then to 100 K, and relaxed it. r²SCAN at 500 eV (PAW, Γ point, dipole correction) then relaxed it for up to 12 steps, towards 0.12 eV/Å. Atoms tagged 0 stayed where the potentials put them, and those tagged 2 moved as one body. The undoped stacks' and crystalline oxides' values were calculated beforehand in the DFT code, with the same PAW files. A threshold shift is the vacuum step of a blank, which is the same stack with a layer of HfO₂, less this stack's.", "check_against_measurements": "This method missed its check: for six elements, differences between mean shifts were 0.32 V off, where 0.25 was allowed and predicting no change gives 0.44. That supports a large change's direction, and not its size. The other quantities are unchecked. No measured shift was compared for Nb. No measured shift was compared for Tl.", "limits": "There is no silicon channel, gate metal or fixed charge, and the layer was put at the interface by hand. The potentials have no explicit long-range electrostatics. PET-MAD's energies favour large dipoles more than r²SCAN's do, so it probably exaggerates differences between layers. The slab's free faces can set its gap. The melt's height is fixed by an assumed volume for each oxide, which the added thickness mostly repeats.", "note": "This is one small glass. Its step scatters from glass to glass by 0.6 to 1.2 V, depending on the layer, so only the mean of many is a prediction. A state's shares are as the DFT code divides it among the atoms, and another division would give other shares.", "zero_of_the_shifts": "The blank only adds HfO₂ to HfO₂, which should shift nothing, yet its vacuum step lies 0.26 ± 0.05 V from that of the stack with no layer, for an unknown cause. So the zero of these shifts is unsure by about that much, and those from the blank were mostly more negative than the measured ones.", "threshold_shift_of_all_cells_V": {"mean": -0.577, "standard_error": 0.077, "cells": 125, "mean_from_the_stack_with_no_layer": -0.313}, "left_out_of_the_mean_because": "the gap was under 0.2 eV", "r2SCAN": {"vacuum_step_hafnia_less_silica_eV": 1.616, "slab_gap_eV": 0.051, "highest_filled_state_shares": {"O": 0.64, "Si": 0.01, "Hf": 0.03, "Tl": 0.3, "Nb": 0.02}, "lowest_empty_state_shares": {"O": 0.46, "Si": 0.53, "Hf": 0.0, "Tl": 0.01, "Nb": 0.0}, "threshold_shift_V": -2.584, "largest_force_left_eV_per_angstrom": 0.142, "dopants": {"Nb": {"effective_coordination_number": 4.73, "oxygen_bond_angstrom": 1.933, "share_of_its_oxygens_on_Si": 0.05, "share_of_its_oxygens_on_Hf": 0.68}, "Tl": {"effective_coordination_number": 4.07, "oxygen_bond_angstrom": 2.65, "share_of_its_oxygens_on_Si": 0.12, "share_of_its_oxygens_on_Hf": 0.56}}, "Si_O_Si_bridges": 46, "oxygens_on_one_Si": 3, "O_O_bonds": 0}, "structure_from_the_learned_potentials": {"cell_angstrom": [10.5, 10.5, 30.0], "elements": "O O O Si O O Si O O Si Si Si O O Si Si O Si O Si O Si Si Si O O Si O Si O O O Si Si O O Si O O Si O O Si O O O O O O O O O O Si O Si Si O O Si O O O O O O O O Si O O O O Hf Hf O O O O O O O O Hf Hf O O Hf O O O Hf O O O O Hf Hf O O O O Hf O Hf O O O Hf O Hf Hf O O O O O Hf Hf Hf O O O Hf Hf O O Hf O Hf O O O Hf O Hf O O O O Hf O Hf O Tl O O Nb O Tl O O O O O Tl O O Nb Nb Nb O O Tl", "tags": "01101111001111000100001000001101110101111011110100001100111001111000101021211221222121121211111111222211122221221211122112212211122222112112221111111111111111111111", "positions_angstrom": [[9.99, 1.163, 5.616], [6.707, 1.384, 11.285], [5.253, 3.649, 18.76], [6.334, 0.602, 7.406], [10.103, 8.244, 9.572], [10.227, 6.411, 14.891], [9.538, 5.162, 14.151], [0.406, 9.266, 11.683], [8.33, 4.993, 8.108], [7.31, 4.896, 9.372], [10.394, 1.891, 9.58], [4.066, 8.56, 9.954], [8.356, 9.819, 10.906], [0.223, 3.036, 10.685], [10.016, 8.405, 7.996], [2.273, 7.023, 7.226], [2.165, 5.665, 6.328], [7.714, 6.441, 12.146], [5.89, 4.426, 8.692], [10.462, 2.546, 6.405], [2.137, 4.033, 8.397], [7.879, 7.685, 6.182], [3.782, 4.216, 11.981], [8.198, 4.75, 6.492], [9.816, 9.944, 7.496], [5.176, 10.099, 6.854], [4.969, 8.501, 7.076], [7.59, 0.715, 6.387], [5.898, 1.87, 12.66], [7.548, 5.373, 10.814], [8.616, 7.689, 7.62], [4.887, 3.072, 12.184], [0.866, 4.156, 11.674], [9.538, 8.724, 11.003], [2.608, 6.528, 8.751], [8.095, 5.619, 13.436], [9.007, 10.452, 6.17], [2.284, 3.682, 12.355], [3.719, 4.585, 10.39], [7.632, 0.587, 10.203], [2.643, 10.463, 12.054], [3.49, 7.952, 6.631], [4.638, 7.065, 12.338], [8.885, 7.455, 11.752], [8.799, 1.636, 9.785], [5.001, 0.564, 13.114], [8.546, 9.016, 5.419], [10.395, 4.656, 12.825], [6.987, 0.029, 8.771], [0.841, 7.789, 7.275], [8.214, 6.169, 5.649], [1.482, 3.083, 6.044], [4.058, 7.205, 10.834], [4.163, 9.93, 12.357], [6.249, 7.796, 6.338], [5.566, 3.624, 7.293], [2.444, 5.142, 9.556], [6.269, 7.108, 12.286], [0.89, 0.666, 9.975], [2.477, 4.132, 6.812], [10.492, 2.224, 7.988], [6.728, 2.376, 13.92], [4.834, 9.672, 10.874], [2.532, 9.136, 9.805], [4.154, 5.59, 12.818], [5.664, 2.043, 7.606], [4.088, 3.887, 6.665], [4.992, 8.235, 8.664], [1.617, 10.016, 10.868], [6.736, 4.058, 6.245], [1.236, 5.352, 10.618], [9.41, 3.754, 6.062], [3.634, 0.352, 22.567], [9.157, 0.33, 20.516], [2.221, 5.609, 23.052], [2.498, 3.99, 18.948], [7.679, 9.054, 20.907], [8.842, 2.11, 24.532], [8.844, 9.106, 24.533], [6.918, 9.479, 17.174], [1.106, 0.359, 22.767], [6.357, 3.86, 22.767], [0.784, 9.11, 24.579], [6.581, 5.25, 18.436], [10.138, 0.358, 24.159], [7.028, 1.773, 17.254], [0.894, 5.852, 17.372], [2.222, 9.108, 23.053], [2.278, 7.287, 19.055], [8.843, 5.61, 24.534], [9.347, 8.993, 16.355], [9.138, 3.86, 20.478], [7.748, 2.133, 20.934], [5.138, 0.424, 18.908], [7.851, 5.545, 20.956], [2.432, 9.088, 20.894], [3.834, 7.368, 20.417], [6.44, 2.065, 19.284], [8.885, 7.353, 22.575], [3.592, 9.106, 24.525], [8.886, 0.354, 22.576], [0.783, 2.11, 24.58], [1.072, 9.094, 19.194], [4.966, 9.09, 20.743], [7.549, 2.956, 15.702], [6.358, 0.361, 22.767], [3.632, 3.856, 22.569], [1.104, 3.859, 22.764], [4.885, 7.359, 24.154], [1.388, 8.627, 17.097], [7.474, 9.11, 23.06], [2.22, 2.11, 23.052], [5.009, 5.722, 20.065], [6.031, 2.109, 24.58], [2.534, 5.591, 20.918], [5.0, 2.128, 20.769], [10.259, 1.998, 20.51], [4.885, 0.358, 24.153], [10.138, 3.858, 24.158], [1.276, 2.155, 18.989], [1.561, 2.122, 17.084], [1.107, 7.358, 22.766], [6.358, 7.36, 22.769], [3.963, 3.909, 20.402], [4.885, 3.858, 24.153], [6.032, 5.608, 24.581], [6.596, 4.496, 16.56], [6.311, 9.115, 19.189], [8.894, 1.209, 15.793], [7.472, 2.11, 23.059], [3.59, 2.107, 24.523], [3.592, 5.61, 24.524], [0.785, 5.608, 24.579], [10.137, 7.358, 24.158], [3.606, 6.525, 16.143], [8.826, 7.325, 20.421], [3.634, 7.354, 22.568], [2.502, 2.153, 20.815], [8.464, 6.325, 17.072], [8.882, 3.857, 22.576], [7.473, 5.61, 23.061], [6.032, 9.111, 24.58], [3.774, 0.376, 20.456], [10.335, 5.707, 20.552], [4.315, 1.2, 16.503], [10.229, 9.136, 20.716], [7.709, 0.292, 19.118], [3.258, 8.005, 17.055], [7.215, 7.246, 19.093], [6.302, 7.713, 15.575], [2.29, 0.278, 19.021], [9.2, 3.934, 15.098], [0.033, 3.878, 18.94], [10.056, 7.616, 18.756], [10.127, 0.17, 18.494], [2.133, 4.206, 15.802], [4.182, 8.448, 13.093], [4.663, 7.978, 18.48], [8.487, 0.054, 17.183], [9.974, 7.194, 16.756], [1.205, 5.456, 19.207], [4.006, 9.333, 16.082], [7.81, 3.804, 18.968], [0.995, 0.414, 15.471]]}, "structure_after_r2SCAN": {"cell_angstrom": [10.5, 10.5, 30.0], "elements": "O O O Si O O Si O O Si Si Si O O Si Si O Si O Si O Si Si Si O O Si O Si O O O Si Si O O Si O O Si O O Si O O O O O O O O O O Si O Si Si O O Si O O O O O O O O Si O O O O Hf Hf O O O O O O O O Hf Hf O O Hf O O O Hf O O O O Hf Hf O O O O Hf O Hf O O O Hf O Hf Hf O O O O O Hf Hf Hf O O O Hf Hf O O Hf O Hf O O O Hf O Hf O O O O Hf O Hf O Tl O O Nb O Tl O O O O O Tl O O Nb Nb Nb O O Tl", "tags": "01101111001111000100001000001101110101111011110100001100111001111000101021211221222121121211111111222211122221221211122112212211122222112112221111111111111111111111", "positions_angstrom": [[9.99, 1.163, 5.616], [6.739, 1.338, 11.266], [5.034, 2.916, 18.594], [6.334, 0.602, 7.406], [10.096, 8.192, 9.564], [10.436, 5.974, 14.609], [9.507, 4.79, 14.044], [0.412, 9.232, 11.665], [8.33, 4.993, 8.108], [7.31, 4.896, 9.372], [10.456, 1.772, 9.549], [4.103, 8.503, 9.979], [8.336, 9.711, 10.877], [0.468, 2.875, 10.58], [10.016, 8.405, 7.996], [2.273, 7.023, 7.226], [2.165, 5.665, 6.328], [7.763, 6.397, 12.187], [5.89, 4.426, 8.692], [10.462, 2.546, 6.405], [2.137, 4.033, 8.397], [7.879, 7.685, 6.182], [3.838, 4.198, 11.966], [8.198, 4.75, 6.492], [9.816, 9.944, 7.496], [5.176, 10.099, 6.854], [4.969, 8.501, 7.076], [7.59, 0.715, 6.387], [5.911, 1.828, 12.634], [7.546, 5.446, 10.775], [8.616, 7.689, 7.62], [4.942, 3.043, 12.105], [0.916, 4.02, 11.635], [9.55, 8.654, 11.019], [2.608, 6.528, 8.751], [8.102, 5.426, 13.372], [9.007, 10.452, 6.17], [2.344, 3.679, 12.359], [3.724, 4.576, 10.372], [7.662, 0.526, 10.216], [2.649, 10.456, 11.986], [3.49, 7.952, 6.631], [4.728, 7.044, 12.361], [8.966, 7.386, 11.812], [8.872, 1.537, 9.813], [4.983, 0.547, 13.068], [8.546, 9.016, 5.419], [10.238, 4.241, 12.658], [6.987, 0.029, 8.771], [0.841, 7.789, 7.275], [8.214, 6.169, 5.649], [1.482, 3.083, 6.044], [4.209, 7.138, 10.821], [4.159, 9.91, 12.319], [6.249, 7.796, 6.338], [5.566, 3.624, 7.293], [2.438, 5.135, 9.569], [6.36, 7.147, 12.332], [0.918, 0.494, 9.826], [2.477, 4.132, 6.812], [10.492, 2.224, 7.988], [6.737, 2.282, 13.898], [4.844, 9.667, 10.84], [2.548, 9.002, 9.829], [4.264, 5.55, 12.788], [5.664, 2.043, 7.606], [4.088, 3.887, 6.665], [4.992, 8.235, 8.664], [1.63, 9.933, 10.836], [6.736, 4.058, 6.245], [1.22, 5.29, 10.625], [9.41, 3.754, 6.062], [3.386, -0.428, 22.26], [8.933, -0.42, 20.238], [1.974, 4.828, 22.745], [2.292, 3.215, 18.584], [7.448, 8.309, 20.556], [8.594, 1.33, 24.225], [8.596, 8.326, 24.226], [6.832, 8.766, 16.828], [0.859, -0.421, 22.46], [6.11, 3.08, 22.46], [0.537, 8.329, 24.272], [6.352, 4.534, 18.618], [9.89, -0.422, 23.852], [6.685, 1.116, 16.932], [0.601, 5.165, 17.138], [1.975, 8.328, 22.745], [2.066, 6.542, 18.766], [8.595, 4.83, 24.227], [9.347, 8.628, 15.978], [8.94, 3.044, 20.179], [7.514, 1.341, 20.639], [4.95, -0.368, 18.59], [7.554, 4.747, 20.536], [2.218, 8.31, 20.608], [3.606, 6.613, 20.141], [6.205, 1.293, 18.993], [8.638, 6.573, 22.268], [3.345, 8.326, 24.218], [8.638, -0.426, 22.269], [0.536, 1.329, 24.273], [0.886, 8.368, 18.945], [4.76, 8.311, 20.392], [7.5, 2.58, 15.766], [6.111, -0.419, 22.46], [3.385, 3.076, 22.262], [0.857, 3.078, 22.457], [4.638, 6.578, 23.847], [1.238, 7.983, 16.845], [7.226, 8.329, 22.753], [1.973, 1.329, 22.745], [4.77, 4.951, 19.981], [5.784, 1.329, 24.273], [2.258, 4.794, 20.595], [4.762, 1.308, 20.486], [10.046, 1.242, 20.303], [4.638, -0.423, 23.845], [9.89, 3.078, 23.851], [1.008, 1.312, 18.696], [1.29, 1.323, 16.787], [0.86, 6.578, 22.459], [6.111, 6.58, 22.462], [3.667, 3.08, 20.134], [4.638, 3.078, 23.846], [5.785, 4.828, 24.274], [6.513, 4.107, 16.599], [6.126, 8.362, 18.812], [8.808, 0.829, 15.715], [7.225, 1.33, 22.752], [3.343, 1.326, 24.216], [3.345, 4.83, 24.217], [0.538, 4.827, 24.272], [9.89, 6.578, 23.851], [3.229, 5.782, 15.802], [8.655, 6.618, 20.093], [3.387, 6.574, 22.26], [2.262, 1.402, 20.496], [8.353, 6.102, 16.301], [8.635, 3.077, 22.269], [7.225, 4.829, 22.754], [5.784, 8.331, 24.273], [3.595, -0.413, 20.166], [10.064, 4.98, 20.163], [4.1, 0.453, 16.218], [10.012, 8.369, 20.456], [7.528, -0.424, 18.788], [3.077, 7.245, 16.784], [7.09, 6.497, 18.73], [6.121, 6.545, 15.499], [2.136, -0.496, 18.734], [9.125, 3.588, 15.0], [-0.165, 3.065, 18.659], [9.788, 7.038, 18.395], [9.988, -0.463, 18.294], [1.893, 3.474, 15.6], [4.169, 8.429, 13.026], [4.523, 7.092, 18.176], [8.314, -0.54, 16.891], [9.96, 6.768, 16.4], [0.998, 4.655, 18.893], [3.819, 8.587, 15.858], [7.644, 2.948, 18.659], [0.771, -0.206, 15.087]]}, "run_times": ["melt and quench of 2 cells with the learned potential PET-MAD, 64 runs (164 atoms): 2,164 to 11,485 s each on 4 vCPUs (AMD EPYC, Intel Xeon).", "r²SCAN relaxation, 126 runs (164 atoms): 118 to 1,470 s each on 16 vCPUs (AMD EPYC, Intel Xeon).", "HSE06 single point, 4 runs (164 atoms): 446 to 1,003 s each on 16 vCPUs (AMD EPYC, Intel Xeon)."]}